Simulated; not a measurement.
{"formula": "Ba3Y3ScSe8", "space_group": "R-3m", "property": "Bader charges", "method": {"name": "r²SCAN+rVV10, with Bader's analysis of the density", "program": "our DFT code", "known_error": "In our tests on over 100 crystals, our DFT code's and VASP's mean charges of an element differed by 0.01 e in the median, and by about 0.3 e at most, in perchlorates, where our DFT code's match a calculation with all the electrons."}, "notes": ["Sites are numbered by element in the order of the structure's list, and are given only where an element's atoms differ by 0.05 e or more.", "A Bader charge is not an oxidation state: in a salt it's usually smaller, and in an alloy it also counts how the atoms share the space.", "Our own script averages the atoms' charges, and gives any maximum of the density on a bond between two like atoms of a non-metal or metalloid to those atoms.", "Electrons between the atoms, as in an electride, count as an atom's unless the density has a maximum there."], "values": {"mean_charges_e": {"Ba": 1.32, "Y": 1.89, "Sc": 1.78, "Se": -1.42}, "charges_of_unlike_sites_e": {"Se1": -1.49, "Se2": -1.4}, "mean_basin_volumes_Å3": {"Ba": 28.1, "Y": 15.7, "Sc": 11.6, "Se": 37.1}}, "structure": {"cell": {"a": 8.291, "c": 22.406}, "sites": [["Ba", "9d", 0.5, 0, 0.5], ["Y", "9e", 0.5, 0, 0], ["Sc", "3a", 0, 0, 0], ["Se", "6c", 0, 0, 0.2619], ["Se", "18h", 0.1625, 0.8375, 0.0689]], "relaxed_in": "r²SCAN+rVV10", "starting_structure": "a calculated one from the Alexandria database"}, "ground_state": {"method": "r²SCAN+rVV10", "program": "our DFT code", "energy_above_hull_meV_per_atom": 47, "magnetic_order": "none"}, "notes_on_the_results": {"notes": ["The remaining notes are on the crystal's structure and ground state.", "The ground state's Fermi level lies about 0.9 eV above a gap of about 1.6 eV, with 2 electrons between them for every 15 atoms."]}, "run_times": {"this_property": ["Our DFT code, r²SCAN+rVV10 single point with Bader charges (15 atoms, 6×6×6 k-mesh): 20 s on 16 vCPUs (Intel Xeon)."]}}